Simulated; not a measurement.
{"formula": "SrRuO3", "space_group": "C2/m", "property": "relaxed structure and formation energy", "method": {"name": "r²SCAN", "program": "dft", "known_error": "On oxides and halides in our tests, it missed measured formation enthalpies by 0.07 eV per atom and volumes by 1% on average. Its competing phases and elements may have used any of our builds. Put on one zero, their energies agreed within 0.13 meV per atom in nine of ten, but about one magnetic run in fifty ended in another state."}, "notes": ["A learned potential took the relaxation's first steps, and DFT finished it. No distortion of lower symmetry was looked for, except any that an order of spins or orbitals brings, so the crystal may be unstable against one.", "The hull is built from a list of measured and predicted phases of these elements, in the same method. Most of those were relaxed by a learned potential and then loosely by DFT, which in a few left the potential's cell as it was.", "In our tests the cohesive energies of 22 transition metals missed by 0.4 eV per atom on average, and a compound carries its elements' errors in proportion.", "A label such as O1 counts that element's sites, in the structure's order.", "The formation energy is relative to fcc Sr (ferromagnetic in r²SCAN, unlike the real metal; the moments lower that metal by about 8 meV per Sr atom), hcp Ru and O₂ molecules."], "structure": {"cell": {"a": 12.265, "b": 3.174, "c": 6.7, "beta": 100.74}, "sites": [["Sr", "4i", 0.0993, 0, 0.3726], ["Ru", "4i", 0.2993, 0, 0.143], ["O", "4i", 0.1404, 0, 0.0014], ["O", "4i", 0.2496, 0, 0.6985], ["O", "4i", 0.433, 0, 0.334]], "relaxed_in": "r²SCAN", "before_relaxation": {"source": "a calculated one from the Alexandria database", "space_group": "C2/m", "cell": {"a": 12.372, "b": 3.224, "c": 6.776, "beta": 100.52}, "sites": [["Sr", "4i", 0.1002, 0, 0.3736], ["Ru", "4i", 0.2999, 0, 0.1433], ["O", "4i", 0.1403, 0, 0.0019], ["O", "4i", 0.2493, 0, 0.698], ["O", "4i", 0.4341, 0, 0.3345]]}}, "values": {"formation_energy_eV_per_atom": -1.921, "energy_above_hull_meV_per_atom": 131, "cohesive_energy_eV_per_atom": 5.24, "band_gap_eV": 0.81, "gap_is_direct": false, "least_direct_gap_eV": 0.92, "density_g_per_cm3": 6.13, "volume_Å3_per_atom": 12.81, "magnetic_order": "none", "dimensions_of_bonding": 3, "is_polar": false, "nearest_neighbours_Å": {"Ru–O": 1.88, "Sr–O": 2.55}, "neighbours": {"Sr": "8 O at 2.55 to 2.63 Å [1 more O at 3.49 Å]", "Ru": "6 O at 1.88 to 2.07 Å and 2 Ru at 2.61 Å [RuO₆ octahedron, angles 79 to 101°]", "O1": "3 Ru (1 at 2.00 and 2 at 2.07 Å) and 1 Sr at 2.63 Å", "O2": "2 Ru at 2.06 Å (101° apart) and 3 Sr (2 at 2.55 and 1 at 2.58 Å)", "O3": "1 Ru at 1.88 Å and 4 Sr (2 at 2.56 and 2 at 2.61 Å)"}, "shortest_distances_of_other_pairs_Å": {"Sr–Ru": 3.13, "Sr–Sr": 3.17}, "lowest_mixture_of_other_formulas": [{"formula": "Sr4Ru3O10", "space_group": "Cmce", "share_of_atoms": 0.85, "formation_energy_eV_per_atom": -2.18, "structure_is_from": "the Materials Project"}, {"formula": "RuO2", "space_group": "P4_2/mnm", "share_of_atoms": 0.15, "formation_energy_eV_per_atom": -1.193, "structure_is_from": "the Materials Project"}], "energy_above_that_mixture_meV_per_atom": 112}, "measured": ["Measured on SrRuO3 (Pnma): band gap 0 eV (a metal, no gap).", "Measured on SrRuO3 (phase not stated): band gap 0 eV (metallic, no gap).", "Measured on SrRuO3 (orthorhombic, Pnma): density 6.484 g/cm³.", "Measured on SrRuO3 (orthorhombic perovskite, Pnma): density 6518 kg/m³.", "Measured on SrRuO3 (Pnma): volume 12.08 Å³/atom (diffraction)."], "notes_on_the_results": {"notes": ["Through its 8 O, Sr shares faces with 3 Sr and 1 Ru, edges with 4 Sr and 2 Ru, and corners with 6 Ru. Through its 6 O, Ru shares a face with 1 Sr, edges with 2 Sr and 4 Ru, and corners with 6 Sr.", "The crystal lies 131 meV per atom above another structure of this formula, one from the Materials Project in space group Pnma. That structure has a formation energy of −2.052 eV per atom and 12.1 Å³ per atom, and is listed with 20 atoms in its primitive cell. On its own mesh of k-points, that structure's gap is zero in r²SCAN (a full calculation may find another magnetic order, and a gap that differs by about 1 eV). The Materials Project or the COD lists a sample in that space group.", "No lower state came from starting with parallel or opposed spins.", "The band gap is indirect, from a point near k = (0.05, 0.19, 0.49) to Γ. The least direct gap lies at a point near k = (0.44, 0.18, −0.34). Here k is in the reciprocal axes of the conventional cell.", "At its size, the gap in r²SCAN is typically 20 to 40% too narrow, by our tests, and can be under half the real one."]}, "run_times": {"relaxation_and_ground_state": ["The learned potential PET-MAD, first guess at the structure, which DFT may not use (10 atoms): 16 s on 4 vCPUs (AMD EPYC).", "r²SCAN single point, 5 runs (10 atoms): from 10 s (162 k-points, light settings) to 32 s (162 k-points, spin-polarised, light settings) on 4 vCPUs (AMD EPYC), summing to 94 s.", "r²SCAN relaxation (10 atoms, 162 k-points, 9 steps): 10 s on 16 vCPUs (AMD EPYC).", "r²SCAN single point with band energies (10 atoms, 160 k-points, bands at 283 k-points): 9 s on 16 vCPUs (AMD EPYC).", "r²SCAN single point with band energies, 2 runs (10 atoms, 160 k-points): 11 s (bands at 35 k-points) and 12 s (bands at 15 k-points) on 4 vCPUs (AMD EPYC).", "Together these used 14 vCPU-minutes."]}}